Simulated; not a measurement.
{"property": "migration barrier of a dopant or an impurity", "host": "TiO2", "host_structure": "anatase", "guest": "Sn", "defect": "interstitial Sn", "charge": 4, "unpaired_electrons": 0, "choice_of_charge": "A rough first look in r²SCAN tried the charges +4, +2 and 0, and set aside +2 and 0, for which it had no lowest form that held its carriers. This one was taken as the only one left. It needn't be the stable one at a given Fermi level.", "definition": "The highest point of the lowest path that was found on which the guest can travel without end in at least one direction, counted from the defect's lowest form (a form is a relaxed local minimum), at a fixed charge and spin. As for diffusion in equilibrium, the path needn't pass through that form, though a guest that starts there has to get out of it first. The guest may take a host atom's site while that atom stays beside it (within 3.3 Å for the lowest form, unless the path has a lower one, and about 4.7 Å on the way, or 0.3 Å more in the larger cell). It leaves out the energy to form the defect, and any trapping at others.", "method": "Plane-wave PAW DFT in our DFT code, on the host's r²SCAN lattice, with the supercell fixed and all atoms free. Forms were relaxed from many starts and joined by climbing-image elastic bands, in r²SCAN at 420 eV, in 96 sites with one mean-value k-point. The search then went on from its low forms and hops in 216 sites with one mean-value k-point. In all it took 131 relaxations and 97 bands in r²SCAN. r²SCAN's barrier is from single points on the deciding structures, at 520 eV with 2×2×2 k-points. HSE06's adds to each of those the change from r²SCAN to HSE06 in the 96-site cell, where both relaxed the forms and the bands. HSE06 had no search of its own. The barrier has no spin polarisation. Single points at 420 eV, with the searches' k-points, then tested the lowest form and the highest saddle against r²SCAN's triplet and, if that lay under 2.5 eV above, against a start with opposite spins. Warnings about magnetism can come from those. A charged cell has a uniform background, and no correction, which would nearly cancel in a barrier. There is no zero-point, thermal, spin–orbit or added dispersion term.", "known_errors": "Against measured barriers of interstitials, r²SCAN missed 13 in covalent semiconductors, mostly silicon, by 0.11 eV on average (at worst 0.75 too low); 5 of H, Li and He in TiO₂, SnO₂ and In₂O₃ by 0.42 eV on average (at worst 1.15 too low); and 10 loosely measured ones, most in nitrides, by 0.43 eV on average (at worst 1.15 too low). HSE06 did about as well. None was of a halogen or in HfO₂, ZrO₂ or Al₂O₃, and a measured barrier can include trapping or be along a harder direction. The search can miss a lower form or path. A second one, with other random starts and twice the effort, moved 3 of 97 barriers by over 0.1 eV. VASP, on the same structures, came within 0.02 eV of 18 r²SCAN barriers of closed-shell defects in hosts with a gap, on average, and 0.11 at worst.", "doubts": ["Some of these results are doubtful; see the notes after them."], "migration_barrier_eV": {"r2SCAN": 1.48, "HSE06": 1.61}, "r2SCAN_barrier_is_for_travel": "in all three dimensions", "directions": {"about": "These are r²SCAN's as relaxed, and those by extent count from form A. Directions and planes are in the conventional cell, and stand for their equivalents, which together may span more dimensions than one path does. All but the lowest had a lighter search, and so are upper bounds.", "r2SCAN_barriers_by_extent_of_travel_eV": {"in all three dimensions": 1.47}, "if_it_never_rests_on_a_host_site": {"r2SCAN_barrier_eV": 0.77, "from_a_form_whose_r2SCAN_energy_is_eV": 0.7, "which_is": "Sn between the sites. Nearest to the guest are 5 O at 1.98 to 2.02 Å."}}, "path": {"about": "Structures and energies here are r²SCAN's as relaxed, before the final single points, and energies count from form A. A letter stands for all of a form's copies by symmetry, and a hop may be taken either way. Up to five of the lowest forms are listed, with those on the path. Other atoms than those named may lie well off their sites.", "forms": {"A": {"r2SCAN_energy_eV": 0.0, "is": "Sn on a site of Ti, with a displaced Ti atom 2.9 Å from it. Nearest to the guest are 6 O at 1.96 to 2.14 Å."}, "B": {"r2SCAN_energy_eV": 0.13, "is": "Sn on a site of Ti, with a displaced Ti atom 3.0 Å from it. Nearest to the guest are 6 O at 1.96 to 2.10 Å."}, "C": {"r2SCAN_energy_eV": 0.7, "is": "Sn between the sites. Nearest to the guest are 5 O at 1.98 to 2.02 Å."}, "D": {"r2SCAN_energy_eV": 0.81, "is": "Sn between the sites. Nearest to the guest are 6 O at 1.99 to 2.18 Å."}, "E": {"r2SCAN_energy_eV": 1.38, "is": "Sn between the sites. Nearest to the guest are 6 O at 1.97 to 2.08 Å."}}, "hops": [{"hop": 1, "between": ["E", "C"], "largest_moves": "Sn by 1.2 Å", "r2SCAN_energies_along_it_eV": [1.38, 1.47, 1.19, 0.8, 0.7], "is_the_highest": true}], "a_sequence_of_hops_that_repeats": [1, 1], "at_the_highest_saddle": "Nearest to the guest are 4 O at 1.96 to 2.02 Å and 2 O at 2.26 Å.", "r2SCAN_top_of_the_lowest_path_found_that_passes_through_A_as_relaxed_eV": 2.69}, "r2SCAN_as_relaxed_by_sites_in_the_supercell_eV": {"96": 1.43, "216": 1.47, "96, for the larger cell's form and saddle": 1.43}, "structures": {"about": "The cells are the host's r²SCAN ones. The atoms are those within 4.5 Å of the guest, in Å from it, as r²SCAN relaxed them. The saddle needn't lie beside the lowest form.", "space_group": "I4_1/amd (141)", "conventional_cell_ang": [[3.778, 0.0, 0.0], [0.0, 3.778, 0.0], [0.0, 0.0, 9.583]], "supercell_ang": [[0.0, 11.334, -9.583], [-11.334, 0.0, -9.583], [-11.334, 0.0, 9.583]], "lowest_form": ["Sn 0.00 0.00 0.00", "O -1.90 0.00 0.49", "O 0.23 0.00 1.99", "O 0.04 1.96 -0.50", "O 0.04 -1.96 -0.50", "O 2.05 0.00 -0.24", "O 0.12 0.00 -2.13", "Ti 2.05 0.00 -2.09", "Ti -1.89 0.00 2.47", "Ti -0.03 -2.10 -2.47", "Ti -0.03 2.10 -2.47", "Ti 2.01 0.00 2.59", "Ti -3.73 0.00 -0.02", "O -1.73 1.89 2.80", "O -1.73 -1.89 2.80", "Ti 0.13 3.82 0.02", "Ti 0.13 -3.82 0.02", "O 2.03 1.75 -2.74", "O 2.03 -1.75 -2.74", "O -1.81 -1.93 -2.82", "O -1.81 1.94 -2.82", "O 2.06 1.90 2.82", "O 2.06 -1.91 2.82", "Ti 4.09 0.00 0.02", "O -3.64 0.00 -1.97", "O -3.70 1.89 -0.42", "O -3.70 -1.89 -0.42", "O -1.77 3.80 0.41", "O -1.77 -3.80 0.41", "O -3.69 0.00 2.07", "O 3.81 0.00 1.85", "O 0.14 3.78 1.96", "O 0.14 -3.78 1.96", "O 2.03 -3.74 0.39", "O 2.03 3.74 0.39", "O 0.17 3.85 -2.04", "O 0.17 -3.85 -2.04", "O 3.93 0.00 -2.11", "O 4.01 1.89 -0.47", "O 4.02 -1.89 -0.47"], "highest_saddle": ["Sn 0.00 0.00 0.00", "O 0.00 1.40 -1.38", "O 0.00 -0.81 1.80", "O 1.84 -0.59 -0.58", "O -1.84 -0.59 -0.58", "O 1.65 1.22 0.95", "O -1.65 1.22 0.95", "O 0.00 -2.33 -1.27", "Ti -2.16 -0.70 1.58", "Ti 2.16 -0.70 1.58", "Ti 2.15 1.46 -1.08", "Ti -2.15 1.46 -1.08", "Ti -1.94 -2.59 -0.98", "Ti 1.94 -2.59 -0.98", "O -2.05 -2.49 1.03", "O 2.05 -2.49 1.03", "Ti 0.00 1.34 -3.40", "O 0.00 3.21 1.83", "O 0.00 -0.58 -3.70", "O -1.93 1.36 -2.95", "O 1.93 1.36 -2.95", "O 2.02 3.20 -0.55", "O -2.03 3.20 -0.55", "Ti 0.00 -0.63 3.85", "Ti 1.87 3.19 1.45", "Ti -1.87 3.19 1.45", "O -1.93 -0.63 3.43", "O 1.93 -0.63 3.43", "Ti 0.00 -2.48 -3.33", "O 3.89 1.23 -1.35", "O -3.89 1.23 -1.35", "O 1.88 -2.55 -2.92", "O -1.88 -2.55 -2.92", "O -3.89 -0.49 1.84", "O 3.89 -0.49 1.84", "O 0.00 1.27 4.19"]}, "notes_on_the_results": {"doubts": ["In r²SCAN a form with the displaced host atom further from the guest, or the host further rearranged, lies up to 0.2 eV below the lowest compact form. It isn't the zero here, so the barrier may be too low by that much, or the defect may break up before it travels."]}, "warnings_in_any_run_including_those_set_aside": {"cutoff_below_recommended": "The cutoff of 420 eV is below the recommended 500 eV.", "neb_end_point": "The last end point is at least 1.133 eV higher than another geometry on the same side of the energy maximum, so the barrier from this end point is underestimated.", "lost_moment": "An atom or the cell lost its initial magnetic moment."}, "run_times": ["a first look at one charge, with several r²SCAN relaxations side by side, in our DFT code (97 atoms): 267 s on 16 vCPUs (AMD EPYC).", "a stretch of the search, which is many r²SCAN relaxations and elastic bands, in our DFT code, 3 runs (97 to 217 atoms): 3,184 to 6,592 s each on 16 vCPUs (AMD EPYC).", "r²SCAN single point, in our DFT code, 2 runs (97 atoms): 24 to 25 s each on 16 vCPUs (AMD EPYC).", "r²SCAN single point, at the higher cutoff and on the finer mesh, in our DFT code, 3 runs (217 atoms): 198 to 210 s each on 16 vCPUs (AMD EPYC).", "relaxations in r²SCAN and then in HSE06, in our DFT code, 2 runs (97 atoms): 87 to 100 s each on 16 vCPUs (AMD EPYC).", "elastic bands in r²SCAN and then in HSE06, with their ends' relaxations, in our DFT code (97 atoms): 344 s on 16 vCPUs (AMD EPYC).", "HSE06 single point, in our DFT code (97 atoms): 80 s on 16 vCPUs (AMD EPYC).", "r²SCAN single points that test a closed shell against spin-polarised states, in our DFT code, 3 runs (97 to 217 atoms): 74 to 274 s each on 16 vCPUs (AMD EPYC)."]}